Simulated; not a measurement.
{"formula": "Sc7Hf", "space_group": "Immm", "property": "magnetic ground state among collinear orders", "method": {"name": "r²SCAN", "program": "dft", "known_error": "On metals with no moment on V to Ni or in an f shell in our tests, it told rightly whether a magnet has a net moment or is an antiferromagnet in 4 of 7, gave moments to 7 of 18 that have no magnetic order, and made weak magnets' moments several times too large. Its competing phases and elements may have used any of our builds. Put on one zero, their energies agreed within 0.13 meV per atom in nine of ten, but about one magnetic run in fifty ended in another state."}, "notes": ["The moments are spins alone, and a site's is that within a sphere whose radius is about 0.4 of its atom's shortest bond.", "A label such as Sc1 counts that element's sites, in the structure's order.", "The values with spin–orbit coupling rest on a further run, with no atom moved and the spins started along c. All the others leave it out.", "r²SCAN can give a metal moments that are too large, or that the real one lacks, and can choose the wrong order."], "caution": "Some of these results are doubtful; see the notes after them.", "structure": {"cell": {"a": 3.181, "b": 10.132, "c": 12.052}, "sites": [["Sc", "2a", 0, 0, 0], ["Sc", "4i", 0, 0, 0.2634], ["Sc", "8l", 0, 0.2602, 0.3736], ["Hf", "2d", 0.5, 0, 0.5]], "relaxed_in": "r²SCAN", "starting_structure": "a calculated one from the Alexandria database"}, "values": {"magnetic_order": "antiferromagnetic", "kind_of_order_is_decided_in_this_method": true, "net_moment_μB_per_formula_unit": 0.0, "site_moments_μB": {"Sc1": [0.53, -0.53], "Sc2": [0.22, -0.22], "Sc3": [0.26, -0.26]}, "with_spin_orbit": {"sizes_of_spin_moments_μB": {"Sc": {"from": 0.21, "to": 0.53}}}, "without_it_on_the_same_k_points": {"sizes_of_spin_moments_μB": {"Sc": {"from": 0.21, "to": 0.53}}}, "list_of_orders": [{"order": "the ground state's order (spins opposed in all of the Sc2–Sc3 pairs at 2.96 Å, none of the Sc3–Sc3 pairs at 3.06 Å, none of the Sc1–Sc1 pairs at 3.16 Å and all of the Sc3–Sc3 pairs at 3.38 Å)", "energy_meV_per_magnetic_atom": -4.8}, {"order": "parallel spins (0.2 μB on Hf)", "energy_meV_per_magnetic_atom": 0}, {"order": "spins opposed in none of the Sc3–Sc3 pairs at 3.06 Å and all at 3.38 Å (0.2 μB on only 4/7 of the Sc)", "energy_meV_per_magnetic_atom": 16.4}]}, "ground_state": {"method": "r²SCAN", "program": "dft", "energy_above_hull_meV_per_atom": 79}, "notes_on_the_results": {"notes": ["By their coarse meshes of k-points, the list's energies can be several meV off.", "Spins are parallel out to 6.36 Å, and opposed in all of the Sc1–Sc1 pairs at 8.03 Å and in all at 9.21 Å. That leaves out the Sc atoms with smaller moments. The spins form alternating (001) layers, 6.0 Å apart.", "This is the lowest state found from 61 collinear starts. The list's distances and energies, per magnetic atom, are from rougher runs with fewer k-points, on the structure relaxed from parallel spins. With the two compared states relaxed and with the full k-points, this state lies 9.5 meV per magnetic atom below parallel spins. The list leaves out further states, from +20 up. The atoms that count as magnetic here are 1/7 of the Sc."]}}